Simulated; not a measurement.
{"formula": "Ca3MnO4", "space_group": "C2/m", "property": "refractive index and optical absorption", "method": {"name": "r²SCAN+U by independent particles, moved to HSE06's gap, without excitons, local fields, phonons or spin–orbit coupling", "program": "dft", "known_error": "We have no test on magnets, and in our tests on 54 other crystals with direct gaps over 1.2 eV, it missed the refractive index measured below the gap by 3% on average."}, "notes": ["In a magnet one shift for all transitions is crude, and those within an ion's own shell, which colour many such crystals, are missing.", "The onsets share the error of HSE06's gap. We have no test on such salts of divalent manganese, and in our tests on ten ionic halides without moments, to which it gave 4 to 6 eV, HSE06 was 1.1 to 2.6 eV narrower than the measured band gap.", "The remaining notes are on the crystal's structure and ground state.", "In our tests on oxides of divalent Mn or Ni, the gap in r²SCAN with a U was mostly too narrow, by up to 1.8 eV.", "r²SCAN+U can choose the wrong magnetic order, or give one to a crystal that really has none."], "structure": {"cell": {"a": 11.007, "b": 3.331, "c": 5.77, "beta": 99.89}, "sites": [["Ca", "2a", 0, 0, 0], ["Ca", "4i", 0.2489, 0, 0.7458], ["Mn", "2d", 0, 0.5, 0.5], ["O", "4i", 0.1198, 0, 0.3805], ["O", "4i", 0.3754, 0, 0.131]], "relaxed_in": "r²SCAN+U (U = 1.7 eV on Mn)", "starting_structure": "a calculated one from the Materials Project"}, "values": {"refractive_index_at_long_wavelengths": 1.88, "electronic_permittivity": 3.53, "refractive_index_at_589_nm": 1.91, "birefringence_at_long_wavelengths": 0.006, "birefringence_at_589_nm": 0.007, "abbe_number": 39, "onset_of_direct_absorption_at_1_per_μm_eV": 4.92, "onset_above_band_gap_eV": 0.49, "onset_of_direct_absorption_at_10_per_μm_eV": 6.0, "direct_absorption_at_589_nm_per_μm": 0, "efficiency_of_an_ideal_solar_cell_0.5_μm_thick_by_direct_absorption_percent": 0.0}, "ground_state": {"method": "r²SCAN+U", "program": "dft", "energy_above_hull_meV_per_atom": 20, "magnetic_order": "antiferromagnetic"}, "notes_on_the_results": {"notes": ["Every transition is moved up by 0.95 eV, which makes the least direct gap 4.44 eV, as in HSE06. That is also its band gap, to within 0.02 eV.", "The transition across r²SCAN+U's least direct gap is forbidden or nearly so: its Kane energy 2|p|²/m is under 0.01 eV. The first transition at that point whose mean Kane energy is 1 eV or more lies 1.58 eV higher.", "Direct absorption that is under 1 per μm, but can still matter in a thick piece, begins at the least direct gap of 4.44 eV.", "Some polarisation reaches 1 per μm at 4.89 eV, and at 4.98 eV all of them do, a spread of 0.09 eV. The first polarisation lies nearly perpendicular to the ac plane and the last at 34° from a, 87° apart.", "Up to 11 eV, the mean ε₂, smoothed, has a peak of 4.3 at 8.3 eV."]}, "run_times": {"this_property": ["HSE06 single point with band energies (16 atoms, 36 k-points, bands at 8 k-points, spin-polarised): 95 s on 16 vCPUs (AMD EPYC).", "r²SCAN+U single point with independent-particle optics, 2 runs (16 atoms, 240 k-points, spin-polarised): 64 s (1 k-point for the optics, 65 empty bands) and 30 min (87 empty bands) on 16 vCPUs (AMD EPYC).", "Together these used 8.7 vCPU-hours."]}}